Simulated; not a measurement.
{"formula": "Mn2RhS6", "space_group": "C2/m", "property": "one free layer's structure and bands, and the energy to peel it off the crystal", "method": {"name": "r²SCAN+rVV10", "program": "dft", "known_error": "Layers with moments or a Hubbard U are all but untested against measurement, and in our tests of r²SCAN+rVV10 on others its exfoliation energies lay within the wide scatter of measurements for three crystals and 35% under the one measurement for a fourth, and of gapless layers only graphene has been compared, whose work function it put 0.3 eV too low."}, "notes": ["The layer's values leave out spin–orbit coupling.", "The free layer keeps the order of spins that it has within the crystal, and no other was tried.", "r²SCAN can give a metal moments that the real one lacks, so the layer's may be false, and so may the bands that it has with them.", "The shortest contact between the crystal's layers is S–S.", "The layer was relaxed with about 14 Å of vacuum between its images, keeping its symmetry, and wasn't tested for distortions or unstable vibrations. Its cell is converged to about 0.3% by its stress, with any steps made between relaxations in fixed cells.", "The space group and the ground state are the bulk crystal's, as are the sizes of the errors in the later notes, though their warnings about the method hold for the layer too.", "The remaining notes are on the crystal's structure and ground state.", "Without a U, r²SCAN+rVV10 can turn an insulating sulfide or selenide with moments into a metal, as r²SCAN did GaV₄S₈ in our tests, though most such metals had no gap in HSE06 either.", "r²SCAN+rVV10 can give a metal moments that are too large, or that the real one lacks, and can choose the wrong order."], "caution": "Some of these results are doubtful; see the notes after them.", "values": {"exfoliation_energy_meV_per_Å2": 21.1, "exfoliation_energy_meV_per_atom": 69, "exfoliation_energy_from_a_better_stacking_meV_per_Å2": 24.6, "layer_band_gap_eV": 0.0, "layer_states_at_fermi_level_per_eV_per_atom": 0.36, "layer_work_function_eV": 6.22, "layer_magnetic_order": "ferromagnetic", "layer_net_moment_μB_per_formula_unit": 5.78, "layer_thickness_between_outermost_nuclei_Å": 2.76, "layer_strain_when_freed_percent": {"least": -2.0, "greatest": -0.8}, "layer_spacing_in_the_crystal_Å": 5.54, "shortest_contact_between_layers_Å": 3.43}, "structure": {"free_layer": {"layer_group_in_its_standard_setting": "c2/m11", "cell": {"a": 3.367, "b": 8.671, "gamma": 101.19}, "columns": ["element", "x", "y", "height_Å", "moment_within_its_sphere_μB"], "atoms": [["Mn", 0.3345, 0.6691, -0.03, 2.92], ["Mn", 0.6655, 0.3309, 0.03, 2.92], ["Rh", 0.0, 0.0, 0.0, 0.06], ["S", 0.8862, 0.7724, -1.379, -0.07], ["S", 0.5568, 0.1136, -1.342, -0.04], ["S", 0.2187, 0.4373, -1.316, -0.11], ["S", 0.7813, 0.5627, 1.316, -0.11], ["S", 0.4432, 0.8864, 1.342, -0.04], ["S", 0.1138, 0.2276, 1.379, -0.07]], "relaxed_in": "r²SCAN+rVV10"}, "bulk_crystal": {"cell": {"a": 14.795, "b": 3.394, "c": 6.707, "beta": 104.22}, "sites": [["Mn", "4i", 0.3335, 0, 0.6681], ["Rh", "2a", 0, 0, 0], ["S", "4i", 0.1652, 0, 0.0924], ["S", "4i", 0.1692, 0, 0.5733], ["S", "4i", 0.4947, 0, 0.7529]], "relaxed_in": "r²SCAN+rVV10", "starting_structure": "a calculated one from the Alexandria database"}}, "ground_state": {"method": "r²SCAN+rVV10", "program": "dft", "energy_above_hull_meV_per_atom": 78, "magnetic_order": "ferromagnetic"}, "notes_on_the_results": {"notes": ["By an estimate from runs of rigid layers, the crystal would gain 3.6 meV/Å² by sliding its layers to another stacking."]}, "run_times": {"this_property": ["r²SCAN+rVV10 single point, 10 runs (9 atoms, spin-polarised): from 23 s (119 k-points, cell with vacuum) to 61 s (1,344 k-points) on 16 vCPUs (AMD EPYC), summing to 7.5 min.", "r²SCAN+rVV10 relaxation in a fixed cell, 4 runs (9 atoms, 112 k-points, spin-polarised, cell with vacuum): from 24 s (4 steps) to 33 s (5 steps) on 16 vCPUs (AMD EPYC), summing to 1.8 min.", "r²SCAN+rVV10 single point with band energies, 2 runs (9 atoms, 119 k-points, spin-polarised, cell with vacuum): 19 s (bands at 20 k-points) and 40 s (bands at 157 k-points) on 16 vCPUs (AMD EPYC).", "Together these used 2.8 vCPU-hours."]}}